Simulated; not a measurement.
{"formula": "Mn3O4", "space_group": "I4_1/amd", "property": "relaxed structure and ground state", "method": {"name": "rVV10", "program": "VASP 6.6.1", "in_general": "The crystal is relaxed with density functional theory in VASP, a plane-wave PAW code, using rVV10, a nonlocal van der Waals functional, with spin. DFT starts from a learned potential's guess (PET-MAD or PET-OMat) where that lies near the starting structure, and from the starting structure too where the guess goes far. A few collinear magnetic orders are tried wherever a moment survives, and the relaxation keeps the starting symmetry unless such an order lowers it. All this is at 0 K, for perfectly ordered crystals, without zero-point energy, spin–orbit coupling or a Hubbard U. VASP gives the energies, forces and stresses, and our own optimiser moves the atoms and the cell, with the stress corrected for the finite cutoff.", "caveats": ["This functional's exchange is a GGA's, which makes a magnetic insulator's gap far too narrow, or closes it. In our test rev-vdW-DF2 gave NiCl₂ 1.0 eV, where HSE06 gave 4.2."]}, "notes": ["This functional's exchange is a GGA's, which makes a magnetic insulator's gap far too narrow, or closes it. In our test rev-vdW-DF2 gave NiCl₂ 1.0 eV, where HSE06 gave 4.2."], "caution": "Some of these results are doubtful; see the notes after them.", "structure": {"origin_choice": 2, "cell": {"a": 5.785, "c": 9.483}, "sites": [["Mn", "4a", 0, 0.75, 0.125], ["Mn", "8d", 0, 0, 0.5], ["O", "16h", 0, 0.0252, 0.2553]], "relaxed_in": "rVV10", "starting_structure": "a measured one from the Crystallography Open Database", "before_relaxation": {"space_group": "I4_1/amd", "origin_choice": 2, "cell": {"a": 5.769, "c": 9.46}, "sites": [["Mn", "4a", 0, 0.75, 0.125], ["Mn", "8d", 0, 0, 0.5], ["O", "16h", 0, 0.0277, 0.2592]]}}, "values": {"volume_Å3_per_atom": 11.34, "density_g_per_cm3": 4.79, "formation_energy_eV_per_atom": -1.777, "band_gap_eV": 0.78, "least_direct_gap_eV": 0.8, "magnetic_order": "antiferromagnetic", "net_spin_moment_μB_per_formula_unit": 0.0, "largest_atomic_spin_moment_μB": 3.7}, "measured": ["Measured at 295 K: a = 5.769 Å and c = 9.460 Å (Baron et al., American Mineralogist 83, 786, 1998; COD 9001963). The relaxed volume is 0.8% larger. In the measured cell, the relaxed fractional coordinates put every atom within 0.04 Å of its measured place."], "notes_on_the_results": {"notes": ["Relaxed Mn₃O₄: space group I4_1/amd, 14 atoms in the primitive cell, 11.34 Å³ per atom, 4.79 g/cm³", "Neighbours: Mn1 has 4 O at 2.02 Å [MnO₄ tetrahedron, angles 104 to 112°]. Mn2 has 6 O (4 at 1.95 and 2 at 2.33 Å) [MnO₆ octahedron, uneven bonds, angles 84 to 96°]. O has 4 Mn (2 at 1.95, 1 at 2.02 and 1 at 2.33 Å). The shortest Mn–Mn distance is 2.89 Å.", "Formation energy: −1.777 eV per atom, from antiferromagnetic γ-Mn (space group I4/mmm, not its usual form) and O₂ molecules.", "Magnetism: antiferromagnetic, with no net moment. Spins are opposed in all of the Mn2–Mn2 pairs at 2.89 Å and in half at 3.13 Å. The spins form (110) layers 1.0 Å apart, two up and two down. The moments within atomic spheres, whose radii are about 0.4 of each atom's shortest bond and so grow with it, are Mn1 ±3.70; Mn2 ±3.05; O ±0.05 and ±0.03 μB.", "This is the lowest state found from 16 collinear starts. On the structure relaxed from parallel spins, rougher runs with fewer k-points give the states these energies in meV per Mn, by the share of pairs that are opposed: this order (all of Mn2–Mn2 at 2.92 Å, half of Mn1–Mn2 at 3.48 Å and all of Mn1–Mn1 at 3.77 Å), −155; half of Mn2–Mn2 at 2.92 Å, 3/4 of Mn1–Mn2 at 3.48 Å and none of Mn1–Mn1 at 3.77 Å, −153; all of Mn2–Mn2 at 2.92 Å, half of Mn1–Mn2 at 3.48 Å and half of Mn1–Mn1 at 3.77 Å, −150; parallel, 0. With each relaxed and with the full k-points, this state lies 169 meV per Mn below parallel spins. The list leaves out further states, from −147 up. In the list, the state at 0 is a metal.", "By our own fit to the orders' energies, the couplings compete. So a non-collinear order, which this search leaves out, is likely to be lower on the undistorted crystal, although this order's distortion can make up for that.", "This order strains the crystal by up to 0.7% and shifts atoms by up to 0.05 Å, which is averaged out in the structure above. Before that averaging, Mn2 has 6 O (4 at 1.92 to 1.97 and 2 at 2.32 to 2.34 Å).", "Band gap (rVV10): 0.78 eV, indirect, from a point near k = (0.31, 0.31, 0) to a point near k = (0.52, 0.48, 0.3). The least direct gap is 0.80 eV, at a point near k = (0.5, 0.5, 0.31). Here k is in the reciprocal axes of the conventional cell."]}, "run_times": {"this_calculation": ["VASP, rVV10 single point, 17 runs (14 atoms, spin-polarised): from 55 s (3×3×3 k-mesh, light settings) to 7.8 min (7×7×7 k-mesh) on 16 vCPUs, summing to 60 min.", "VASP, rVV10 single point, 8 runs (28 atoms, 64 k-points, spin-polarised): from 3.4 min (light settings) to 8.0 min on 32 vCPUs, summing to 52 min.", "The learned potential PET-OMat, finite-difference Hessian to precondition DFT's relaxation, 5 runs: from 9 s to 12 s (both of those: 14 atoms) on 4 vCPUs, summing to 54 s.", "VASP, rVV10 relaxation, 4 runs (14 atoms, spin-polarised): from 7.7 min (75 k-points, 5 steps) to 10 min (75 k-points, 4 steps) on 16 vCPUs, summing to 37 min.", "VASP, rVV10 relaxation (28 atoms, 36 k-points, spin-polarised, 4 steps): 22 min on 32 vCPUs (AMD EPYC).", "VASP, rVV10 single point with band energies (14 atoms, 128 k-points, bands at 350 k-points, spin-polarised): 23 min on 16 vCPUs (AMD EPYC).", "Together these used 72 vCPU-hours."]}}